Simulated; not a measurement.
{"formula": "Ni4B3", "space_group": "Pnma", "property": "relaxed structure and ground state", "method": {"name": "LDA", "program": "dft", "in_general": "The crystal is relaxed with density functional theory in a plane-wave PAW code, using LDA, the local density approximation, with spin. DFT starts from a learned potential's guess (PET-MAD or PET-OMat) where that lies near the starting structure, and from the starting structure too where the guess goes far. A few collinear magnetic orders are tried wherever a moment survives, and the relaxation keeps the starting symmetry unless such an order lowers it. All this is at 0 K, for perfectly ordered crystals, without zero-point energy, spin–orbit coupling, a Hubbard U or long-range dispersion forces.", "caveats": ["Its PAW files were made for PBE, and in tests two programs' LDA formation energies typically differed by 0.01 eV per atom, and by 0.02 in oxides."]}, "structure": {"cell": {"a": 11.689, "b": 2.958, "c": 6.425}, "sites": [["Ni", "4c", 0.0508, 0.25, 0.2505], ["Ni", "4c", 0.123, 0.25, 0.6683], ["Ni", "4c", 0.2991, 0.25, 0.8809], ["Ni", "4c", 0.3515, 0.25, 0.4913], ["B", "4c", 0.0254, 0.25, 0.9364], ["B", "4c", 0.2427, 0.25, 0.1838], ["B", "4c", 0.4603, 0.25, 0.9779]], "relaxed_in": "LDA", "starting_structure": "a measured one from the Crystallography Open Database", "before_relaxation": {"space_group": "Pnma", "cell": {"a": 11.954, "b": 2.982, "c": 6.568}, "sites": [["Ni", "4c", 0.0503, 0.25, 0.249], ["Ni", "4c", 0.1244, 0.25, 0.6675], ["Ni", "4c", 0.2998, 0.25, 0.8788], ["Ni", "4c", 0.3516, 0.25, 0.4912], ["B", "4c", 0.0315, 0.25, 0.9328], ["B", "4c", 0.2435, 0.25, 0.1792], ["B", "4c", 0.4644, 0.25, 0.9815]]}}, "values": {"volume_Å3_per_atom": 7.93, "density_g_per_cm3": 7.99, "formation_energy_eV_per_atom": -0.353, "band_gap_eV": 0.0, "magnetic_order": "none"}, "measured": ["Measured at an unlisted temperature: a = 11.954 Å, b = 2.982 Å and c = 6.568 Å (Acta Chemica Scandinavica, 1967; COD 1510943). The relaxed volume is 5.1% smaller. In the measured cell, the relaxed fractional coordinates put every atom within 0.08 Å of its measured place. One B atom's 2 nearest B in the measured crystal lie at a mean of 1.89 Å, and in the relaxed one the same atoms lie at a mean of 1.79 Å. Either the calculation or the measurement may be at fault, since published coordinates are often much less sure than the cell."], "notes_on_the_results": {"notes": ["Relaxed Ni₄B₃: space group Pnma, 28 atoms in the primitive cell, 7.93 Å³ per atom, 7.99 g/cm³", "Neighbours: Ni1 has 7 B at 2.04 to 2.28 Å and 6 Ni (2 at 2.44, 2 at 2.50 and 2 at 2.57 Å). Ni2 has 6 B at 2.07 to 2.16 Å and 7 Ni (1 at 2.47, 2 at 2.53 and 4 at 2.57 Å). Ni3 has 4 B (1 at 1.98, 2 at 2.01 and 1 at 2.05 Å) and 8 Ni at 2.41 to 2.58 Å. Ni4 has 6 B at 2.08 to 2.35 Å and 7 Ni at 2.41 to 2.58 Å. B1 and B3 have 2 B at 1.77 to 1.79 Å (111 to 113° apart) and 7 Ni at 1.98 to 2.15 Å. B2 has 9 Ni at 2.01 to 2.35 Å.", "Formation energy: −0.353 eV per atom, from ferromagnetic fcc Ni (space group Fm-3m) and α-rhombohedral B (space group R-3m).", "Magnetism: no moments. No lower state came from starting with parallel or opposed spins.", "Band gap (LDA): none, so it is a metal. The density of states at the Fermi level, averaged over about 0.1 eV, is 0.40 per eV per atom."]}, "run_times": {"this_calculation": ["The learned potential PET-OMat, first guess at the structure, which DFT may not use (28 atoms): 8 s on 4 vCPUs (Intel Xeon).", "LDA single point, 3 runs (28 atoms): from 18 s (144 k-points, light settings) to 20 s (42 k-points, spin-polarised) on 4 vCPUs (AMD EPYC), summing to 56 s.", "LDA single point, 10 runs: from 11 s (28 atoms, 144 k-points, spin-polarised, light settings) to 53 s (56 atoms, 80 k-points, spin-polarised, light settings) on 16 vCPUs, summing to 3.5 min.", "LDA relaxation (28 atoms, 168 k-points, 7 steps): 14 s on 16 vCPUs (AMD EPYC).", "LDA single point with band energies (28 atoms, 210 k-points, bands at 190 k-points): 21 s on 16 vCPUs (AMD EPYC).", "Together these used 70 vCPU-minutes."]}}